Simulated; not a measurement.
{"material": "amorphous Sn₇₆Ga₂₄ oxide", "nominal_atomic_percent": {"Ga": 8.33, "O": 65.28, "Sn": 26.39}, "how_its_cells_were_made": "The learned potential PET-MAD-S 1.6 cooled 6 melts of about 98 atoms (starting temperature 3300 to 3800 K) at 73 to 85 K/ps, with its pressure corrected to DFT's, to 45% of their starting temperature, and then to 300 K in a few ps. VASP, in r²SCAN+rVV10 without spin, then relaxed each glass's atoms and volume at 0 K. Springs kept the hot anions from pairing. So fast a quench leaves more disorder than a real glass has, and the composition may really crystallise or unmix.", "cell": "Number 5 of 6. One cell's values scatter about the glass's.", "atoms_in_the_cell": {"Ga": 8, "O": 64, "Sn": 26}, "structure": {"method": "A learned potential's quench, last relaxed in r²SCAN+rVV10 by our DFT code.", "cubic_cell_side_angstrom": 10.718, "positions_angstrom": {"Ga": [[7.62, 5.61, 10.08], [8.86, 7.52, 1.71], [6.11, 8.08, 8.44], [3.12, 6.39, 4.47], [0.87, 10.63, 0.04], [4.01, 1.75, 7.33], [6.49, 9.3, 0.97], [0.76, 7.52, 10.41]], "O": [[0.27, 5.43, 6.35], [0.1, 3.94, 10.13], [10.05, 5.46, 3.29], [0.86, 2.42, 5.54], [8.53, 6.52, 5.44], [3.75, 5.06, 9.56], [2.47, 7.75, 0.09], [1.67, 4.76, 1.1], [2.46, 2.36, 0.81], [6.92, 4.59, 8.54], [8.06, 8.61, 0.51], [7.46, 0.87, 1.7], [3.9, 10.52, 2.36], [7.08, 3.93, 2.87], [6.22, 6.86, 9.85], [9.78, 8.26, 7.16], [4.62, 4.07, 3.71], [5.6, 10.52, 10.57], [4.35, 8.28, 8.93], [4.89, 6.76, 3.9], [0.56, 1.13, 9.27], [4.88, 0.19, 7.94], [8.88, 5.93, 8.46], [4.14, 9.55, 4.88], [6.73, 4.67, 5.46], [9.7, 2.93, 7.99], [6.27, 7.28, 6.86], [0.07, 7.44, 1.48], [2.61, 7.77, 3.22], [6.98, 1.74, 4.56], [2.71, 10.55, 10.23], [9.97, 0.43, 6.93], [10.5, 1.23, 0.93], [6.32, 4.6, 0.41], [7.49, 6.52, 2.79], [0.11, 3.17, 2.85], [2.84, 6.73, 6.19], [3.84, 2.35, 9.36], [1.58, 9.02, 7.72], [2.13, 4.88, 3.93], [8.62, 0.54, 9.54], [9.16, 3.61, 5.24], [5.12, 7.94, 1.29], [0.36, 7.89, 4.94], [7.19, 1.64, 7.21], [1.62, 3.59, 8.11], [9.04, 5.93, 0.55], [8.75, 3.3, 0.66], [2.36, 1.98, 3.28], [6.52, 2.28, 9.92], [10.66, 9.18, 9.94], [9.33, 8.79, 3.19], [2.48, 0.75, 7.28], [1.12, 10.13, 1.81], [4.91, 2.44, 1.58], [7.94, 9.99, 5.35], [4.18, 1.66, 5.41], [0.83, 6.47, 8.82], [4.03, 5.42, 1.51], [4.89, 3.36, 7.14], [1.24, 10.46, 4.24], [6.43, 9.39, 2.87], [7.39, 9.42, 8.41], [9.45, 0.98, 3.99]], "Sn": [[7.69, 0.08, 3.49], [3.2, 9.81, 8.41], [0.82, 8.61, 3.06], [4.16, 6.85, 10.56], [8.24, 5.05, 4.07], [7.44, 5.78, 7.0], [5.57, 3.06, 5.18], [5.73, 5.52, 2.48], [1.09, 7.34, 6.83], [4.0, 0.92, 0.63], [0.77, 1.78, 7.39], [10.55, 4.79, 8.21], [5.3, 3.76, 9.19], [9.68, 2.15, 10.02], [10.35, 4.58, 1.41], [6.67, 0.57, 8.85], [2.24, 3.68, 10.03], [9.13, 8.42, 5.23], [0.41, 4.15, 4.69], [3.15, 0.4, 4.25], [3.03, 3.72, 2.4], [6.89, 2.71, 1.23], [9.46, 9.76, 8.43], [4.52, 8.64, 3.15], [8.64, 1.63, 5.87], [0.44, 1.17, 2.88]]}}, "density": {"method": "The volume that VASP's r²SCAN+rVV10 gave after the learned potential's quench.", "known_error": "It was 4% from the measured density (root mean square) in 45 oxide glasses and dense films.", "g_per_cm3": 6.3}, "thermal_conductivity": {"method": "Calculated by the harmonic theory of Allen and Feldman, in r²SCAN+rVV10 without spin, by our plane-wave PAW DFT code. That relaxed the cell's atoms again at its volume, to 0.003 eV/Å, and found its force constants by perturbation theory, at 500 eV and Γ. They were interpolated to 4×4×4 wavevectors, with the long-ranged forces of the Born charges. A mode's diffusivity sums its couplings to the others by the heat flux, and we gave that sum's delta function a Gaussian's standard deviation of 1.1 meV, which is four spacings of the lower half of the modes. The modes have Bose–Einstein statistics, and the structure is frozen at every temperature. Anharmonicity, the long free paths of sound waves, any electrons' heat and a film's interfaces are left out.", "known_error": "It usually reads low, and it failed its check on films. For about 55 bulk oxide glasses at room temperature, it gave a median 0.8 of the measured value, and 0.65 to 1.1 for eight in ten. About a quarter of those were measured as diffusivities, which we multiplied by our own heat capacities. For 19 oxide and nitride films the median was 0.8 too, but that range was 0.5 to 1.6, and it predicted the changes between one laboratory's films no better than assuming none. In–Zn and In–Ga–Zn oxides read 0.45 to 0.75, and no oxide of Hf or Zr could be checked. Other temperatures are nearly unchecked, and the cold values can be much lower still, as Si₃N₄'s was at 100 K.", "at_300_k_w_per_m_k": 0.77, "along_x_y_and_z_at_300_k_w_per_m_k": [0.813, 0.732, 0.767], "by_temperature_w_per_m_k": {"100 K": 0.413, "150 K": 0.554, "200 K": 0.652, "250 K": 0.721, "300 K": 0.77, "400 K": 0.831, "500 K": 0.865, "600 K": 0.885}}, "dielectric_response": {"method": "Perturbation theory in r²SCAN+rVV10 by our DFT code, on a shifted 2×2×2 mesh, with the ions' part from the harmonic modes at Γ. One soft mode can dominate that part in a cell.", "known_error": "These weren't themselves checked against measurements. In 356 oxide cells both constants were a median 2% above those of a method in VASP, whose static constant erred by about 25% against measured oxides. That one was 1.6 to 1.8 times too high for five of nine films with much La or Zr, and only 0.4 to 0.6 of the four highest measured constants, those of Nb₂O₅, SrTa₂O₆, LaLuO₃ and a bismuth borate.", "electronic_dielectric_constant": 4.17, "static_dielectric_constant": 14.3, "mean_born_charges_e": {"Ga": 3.05, "O": -2.05, "Sn": 4.1}}, "run_times": ["r²SCAN+rVV10 relaxation, perturbation theory with a field and Allen–Feldman sums in our DFT code (98 atoms): 586 s on 16 vCPUs (AMD EPYC)."]}